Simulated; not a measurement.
{"formula": "UO2F2", "space_group": "R-3m", "property": "lattice thermal conductivity", "of": {"temperature_K": 600}, "method": {"name": "the phonons' Boltzmann equation by relaxation times, with three-phonon and isotope scattering, and wave-like tunnelling between branches, on forces from r²SCAN+rVV10", "program": "The DFT code and phono3py 4.13, with our own scripts for the force constants", "known_error": "In our tests near 300 K, some in PBEsol, crystals that were too anharmonic for this method or had imaginary modes came out at 0.3 to 4 times the measured value."}, "notes": ["The crystal is taken as perfectly ordered, and any mixing of its elements on one kind of site, as in a solid solution, would usually lower the conductivity, and greatly if their masses differ widely.", "Wavevectors q are in the reciprocal axes of the conventional cell.", "The vibrations are calculated without spin–orbit coupling, which can shift them with such heavy atoms.", "The remaining notes are on the crystal's structure and ground state.", "Where empty 5f levels set the gap, that in r²SCAN+rVV10 can be far narrower than a hybrid functional's, and we haven't tested it against measurement.", "With spin–orbit coupling a gap in r²SCAN+rVV10 is usually too narrow, so it needn't be nearer the real one than the gap without."], "caution": "Some of these results are doubtful; see the notes after them.", "structure": {"cell": {"a": 4.208, "c": 14.994}, "sites": [["U", "3a", 0, 0, 0], ["O", "6c", 0, 0, 0.1166], ["F", "6c", 0, 0, 0.3361]], "relaxed_in": "r²SCAN+rVV10", "starting_structure": "a calculated one from the Materials Project"}, "values": {"conductivity_W_per_m_K": null}, "ground_state": {"method": "r²SCAN+rVV10", "program": "dft", "energy_above_hull_meV_per_atom": 0, "magnetic_order": "none"}, "notes_on_the_results": {"notes": ["The conductivity isn't settled, since the fitted force constants give imaginary phonons, among them one of 21i cm⁻¹ at q = (1/3, 0, 13/12) (in the Brillouin zone of R-3m), moving the atoms mostly along c, with 51% of its kinetic energy on U, 27% on O and 22% on F, so the crystal may be unstable at 0 K in this method, though the error from the fit or the k-points can be as large in a soft mode.", "With the imaginary modes simply left out, phono3py gives 1.4 W/(m K) at 600 K, as a mean over directions, with principal values from 1.2 to 1.7. That is by relaxation times and tunnelling, and without four-phonon scattering. It may be far off, and counts as no value. In our test in DFT, five real crystals with modes of up to 110i cm⁻¹ came out at 0.3 to 1.9 times their measured conductivities.", "Its harmonic spectrum, by frozen waves, leaves it unsettled whether any mode is imaginary. The lowest came out at 11i cm⁻¹ at q = (1/3, 0, 4/3).", "The remaining notes are on the crystal's structure and ground state.", "Learned potentials relaxed some other structures of this formula and put them higher, and DFT didn't calculate them, so one may still be lower."]}, "run_times": {"this_property": ["Drawing of randomly displaced supercells: 1 s on 4 vCPUs (AMD EPYC).", "r²SCAN+rVV10 single point, 114 runs: from 48 s (20 atoms, 12 k-points) to 2.6 min (30 atoms, 9 k-points) on 4 vCPUs (AMD EPYC), summing to 2.7 h.", "r²SCAN+rVV10 single point, 4 runs (30 atoms): from 33 s (18 k-points) to 55 s (16 k-points) on 16 vCPUs (AMD EPYC), summing to 2.9 min.", "r²SCAN DFPT permittivity and Born charges with their ground state (5 atoms, 196 k-points): 33 s on 4 vCPUs (AMD EPYC).", "phono3py, harmonic phonons, after a fit of force constants to given forces (5 atoms, 3,375 q-points): 8 s on 16 vCPUs (Intel Xeon).", "phono3py, phonon Boltzmann transport by relaxation times with three-phonon scattering, after a fit of force constants to given forces (5 atoms, 3,375 q-points): 2.8 min on 16 vCPUs (Intel Xeon).", "Together these used 13 vCPU-hours."]}}